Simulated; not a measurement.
{"material": "amorphous Zr₀.₇Sc₀.₃O₁.₈₅ on 4H-SiC", "family": "amorphous insulators on GaN and silicon carbide", "design": {"channel": "4H-SiC", "host": "Zr", "guest": "Sc", "share": 0.3, "nitrogen": 0}, "what": "one cell of amorphous Zr₀.₇Sc₀.₃O₁.₈₅", "formula": "Sc10Zr24O63", "method": "Quenched from the melt with the learned potential PET-MAD, which also gave the vibrations, and relaxed with its cell in r²SCAN (our DFT code). The gap with vibrations is from one snapshot, so its difference from the gap at rest is noisy. A gap is at Γ. It passes over one filled level for every 20 anions, and up to as many empty ones that are spread over fewer than ten atoms. The optical permittivity is from r²SCAN in VASP.", "check_against_measurements": {"summary": "Barriers for holes were compared with 18 photoemission values from three groups, mostly of simple oxides on GaN. A change of insulator within one group's values was 0.63 eV off, against 1.03 eV for predicting no change, but among the metal oxides alone it was hardly better than predicting no change. Barriers for electrons failed the same check (1.6 eV off, no better than no change), and oxynitrides, the interface's own dipole and the other properties are unchecked.", "properties": {"barrier for holes": {"bar": "missed, with an error in a change of 0.63 eV, where 0.5 was allowed and predicting no change gives 1.03", "least_change_taken_as_resolved": "0.65 eV"}}, "failed": {"barrier for electrons": "an error in a change of 1.63 eV, against a bar of 0.50 and 1.60 for predicting no change"}}, "known_limit": "Against 12 measured cases on GaN and SiC, ten of this method's conduction edges were within about 0.8 eV, as often high as low. MgO's was about 3 eV too low, and that of an oxide of Al and Ti 1.5 eV too high. So a change in the barrier for electrons between insulators was no better than predicting none.", "caveats": ["By our own rule, a cell is partly crystallised if its cations' strongest Bragg peak is over half a perfect crystal's. Glassy ones have 0.15 to 0.4 of it, and some lie between.", "The hybrid's gaps of these glasses can miss those of real films by about 2 eV either way. Silica's is 9.9 eV against a measured 8.9 (Afanas'ev and Stesmans, 2000), and MgO's barriers on GaN are 2.3 eV for holes and 0.1 for electrons, against a measured 1.2 and 2.8 (Supardan and colleagues, 2019)."], "quench_ps": 14.7, "partly_crystallised": false, "density_g_cm3": 4.962, "optical_permittivity_zz": 4.5, "gap_ev": {"r2scan": 4.148, "hse06": 5.242, "dielectric_dependent_pbe0": 5.743, "dielectric_dependent_pbe0_with_vibrations": 5.585}, "cations": {"Sc": {"anions_around": 6.1, "median_bond_angstrom": 2.133}, "Zr": {"anions_around": 6.458, "median_bond_angstrom": 2.122}}, "largest_force_left_ev_angstrom": 0.038, "structure_from_learned_potential": {"lattice_angstrom": [[10.676, 0.0, 0.0], [0.0, 10.676, 0.0], [0.0, 0.0, 10.676]], "sites_fractional": [["O", 0.0889, 0.9381, 0.4958], ["Sc", 0.5769, 0.6812, 0.8903], ["Sc", 0.2857, 0.1648, 0.807], ["Sc", 0.5382, 0.9656, 0.7529], ["O", 0.8723, 0.0057, 0.2026], ["O", 0.1988, 0.7238, 0.6663], ["O", 0.4362, 0.1078, 0.926], ["Zr", 0.0267, 0.6883, 0.6079], ["O", 0.4611, 0.2758, 0.3914], ["Zr", 0.9264, 0.9301, 0.379], ["O", 0.6917, 0.5348, 0.8643], ["O", 0.0563, 0.6018, 0.426], ["Sc", 0.0627, 0.9738, 0.8405], ["O", 0.6072, 0.3161, 0.6806], ["O", 0.938, 0.3963, 0.3241], ["O", 0.9082, 0.7311, 0.0783], ["O", 0.1504, 0.4263, 0.0924], ["Zr", 0.4661, 0.2725, 0.0362], ["O", 0.9229, 0.0612, 0.69], ["O", 0.797, 0.5059, 0.1577], ["O", 0.2218, 0.5984, 0.8935], ["Sc", 0.8137, 0.8987, 0.7504], ["O", 0.8898, 0.9922, 0.9281], ["Zr", 0.2239, 0.7921, 0.2657], ["O", 0.3669, 0.5128, 0.5376], ["Zr", 0.7404, 0.4324, 0.3409], ["Zr", 0.2972, 0.5312, 0.0693], ["O", 0.4845, 0.1065, 0.1932], ["O", 0.532, 0.7563, 0.4061], ["Zr", 0.4283, 0.6888, 0.5602], ["O", 0.151, 0.3327, 0.836], ["O", 0.1852, 0.0321, 0.7006], ["O", 0.4161, 0.0814, 0.6739], ["O", 0.9743, 0.7868, 0.7852], ["Zr", 0.3934, 0.4484, 0.3539], ["Zr", 0.9994, 0.4101, 0.7595], ["O", 0.0895, 0.1823, 0.2284], ["O", 0.5721, 0.5225, 0.3157], ["O", 0.9906, 0.2945, 0.5924], ["Zr", 0.4893, 0.9628, 0.0585], ["O", 0.4643, 0.8538, 0.896], ["O", 0.648, 0.135, 0.5226], ["O", 0.1667, 0.8426, 0.9261], ["Zr", 0.7967, 0.8873, 0.0599], ["Zr", 0.2985, 0.474, 0.7496], ["Zr", 0.0734, 0.4186, 0.4534], ["Zr", 0.0496, 0.6896, 0.9558], ["O", 0.3998, 0.8536, 0.6554], ["O", 0.8973, 0.5556, 0.6632], ["Zr", 0.2901, 0.156, 0.2916], ["O", 0.9061, 0.2599, 0.0493], ["O", 0.4426, 0.0409, 0.4276], ["O", 0.2211, 0.3645, 0.3573], ["O", 0.2304, 0.1521, 0.4854], ["O", 0.7166, 0.2429, 0.288], ["Zr", 0.7937, 0.4342, 0.991], ["Zr", 0.7061, 0.7587, 0.4892], ["O", 0.9594, 0.5154, 0.9179], ["O", 0.6973, 0.0818, 0.7698], ["O", 0.1444, 0.1107, 0.9273], ["O", 0.654, 0.2991, 0.0], ["O", 0.6651, 0.036, 0.0323], ["O", 0.8327, 0.3132, 0.7968], ["Sc", 0.948, 0.6261, 0.2502], ["Zr", 0.295, 0.9607, 0.5239], ["Zr", 0.4776, 0.2277, 0.577], ["O", 0.7994, 0.6378, 0.3659], ["O", 0.6584, 0.8616, 0.6486], ["O", 0.1491, 0.6688, 0.1232], ["O", 0.2904, 0.2029, 0.1059], ["O", 0.8866, 0.813, 0.5427], ["O", 0.0263, 0.8017, 0.2868], ["O", 0.763, 0.3803, 0.5195], ["O", 0.4117, 0.3999, 0.1657], ["O", 0.6168, 0.6189, 0.59], ["O", 0.4876, 0.6206, 0.043], ["Zr", 0.1118, 0.2516, 0.0515], ["Sc", 0.7704, 0.1533, 0.9318], ["Sc", 0.9036, 0.1951, 0.2449], ["Zr", 0.6128, 0.0826, 0.3447], ["O", 0.9197, 0.1171, 0.4298], ["O", 0.3873, 0.8353, 0.1646], ["O", 0.7242, 0.9265, 0.383], ["O", 0.1308, 0.4926, 0.6414], ["O", 0.4293, 0.6249, 0.7603], ["O", 0.3397, 0.615, 0.2577], ["Zr", 0.0615, 0.1125, 0.5661], ["Sc", 0.7082, 0.4837, 0.6777], ["O", 0.627, 0.8294, 0.1396], ["Sc", 0.3016, 0.7716, 0.8141], ["O", 0.3775, 0.3949, 0.922], ["Zr", 0.7814, 0.2077, 0.6319], ["Zr", 0.5208, 0.693, 0.2181], ["O", 0.3391, 0.3056, 0.6834], ["O", 0.2369, 0.979, 0.2996], ["O", 0.2941, 0.7823, 0.4426], ["O", 0.7178, 0.8118, 0.8932]]}, "structure_after_r2scan": {"lattice_angstrom": [[10.659, 0.173, -0.136], [0.173, 10.672, 0.126], [-0.136, 0.126, 10.735]], "sites_fractional": [["O", 0.0917, 0.9307, 0.4991], ["Sc", 0.576, 0.683, 0.898], ["Sc", 0.2815, 0.1638, 0.8083], ["Sc", 0.542, 0.9647, 0.7484], ["O", 0.8792, 0.0002, 0.1983], ["O", 0.2172, 0.699, 0.6586], ["O", 0.4303, 0.1141, 0.9309], ["Zr", 0.0319, 0.6797, 0.6078], ["O", 0.4617, 0.2703, 0.3952], ["Zr", 0.9297, 0.923, 0.3775], ["O", 0.6913, 0.5366, 0.8649], ["O", 0.0515, 0.5942, 0.4311], ["Sc", 0.0622, 0.9808, 0.8443], ["O", 0.6041, 0.3252, 0.6859], ["O", 0.9374, 0.4018, 0.3293], ["O", 0.9124, 0.7236, 0.0787], ["O", 0.1496, 0.4382, 0.0923], ["Zr", 0.4689, 0.2729, 0.0399], ["O", 0.9201, 0.0569, 0.6891], ["O", 0.7908, 0.5028, 0.1576], ["O", 0.2202, 0.5999, 0.8901], ["Sc", 0.8174, 0.8954, 0.7525], ["O", 0.8901, 0.9856, 0.9278], ["Zr", 0.2254, 0.7966, 0.2602], ["O", 0.381, 0.5025, 0.5392], ["Zr", 0.7405, 0.4268, 0.3422], ["Zr", 0.3012, 0.5357, 0.069], ["O", 0.4905, 0.1102, 0.1881], ["O", 0.5293, 0.7556, 0.4046], ["Zr", 0.4255, 0.6852, 0.5608], ["O", 0.151, 0.3348, 0.8464], ["O", 0.1862, 0.0292, 0.7037], ["O", 0.4181, 0.0876, 0.6714], ["O", 0.98, 0.7775, 0.7795], ["Zr", 0.3945, 0.448, 0.3523], ["Zr", 0.9967, 0.4066, 0.7602], ["O", 0.0886, 0.1955, 0.2281], ["O", 0.5719, 0.5187, 0.319], ["O", 0.9907, 0.2887, 0.5958], ["Zr", 0.4905, 0.9641, 0.0582], ["O", 0.4625, 0.859, 0.8935], ["O", 0.6402, 0.1398, 0.5302], ["O", 0.1665, 0.8411, 0.9173], ["Zr", 0.798, 0.8828, 0.0601], ["Zr", 0.2989, 0.4823, 0.754], ["Zr", 0.0768, 0.4105, 0.4577], ["Zr", 0.0501, 0.6859, 0.9538], ["O", 0.4029, 0.8537, 0.6516], ["O", 0.8958, 0.5549, 0.6631], ["Zr", 0.2815, 0.1589, 0.2908], ["O", 0.905, 0.2579, 0.0482], ["O", 0.4348, 0.0333, 0.4171], ["O", 0.2234, 0.3681, 0.3574], ["O", 0.2198, 0.1518, 0.4823], ["O", 0.7182, 0.2437, 0.2897], ["Zr", 0.7946, 0.4327, 0.993], ["Zr", 0.7036, 0.7647, 0.4876], ["O", 0.9576, 0.5106, 0.9176], ["O", 0.6956, 0.0841, 0.7723], ["O", 0.1409, 0.1148, 0.9291], ["O", 0.654, 0.2988, 0.9989], ["O", 0.6655, 0.0329, 0.0293], ["O", 0.8325, 0.3109, 0.797], ["Sc", 0.9401, 0.6188, 0.2575], ["Zr", 0.2963, 0.9615, 0.5183], ["Zr", 0.4727, 0.2443, 0.5869], ["O", 0.7897, 0.6441, 0.3584], ["O", 0.6657, 0.8704, 0.6426], ["O", 0.1658, 0.6842, 0.1108], ["O", 0.2872, 0.2092, 0.1074], ["O", 0.8903, 0.8044, 0.5344], ["O", 0.0293, 0.7917, 0.289], ["O", 0.7594, 0.3792, 0.5237], ["O", 0.4139, 0.3975, 0.1685], ["O", 0.618, 0.628, 0.5933], ["O", 0.4845, 0.6233, 0.0468], ["Zr", 0.1123, 0.2643, 0.0476], ["Sc", 0.7678, 0.1518, 0.9329], ["Sc", 0.9038, 0.1871, 0.2383], ["Zr", 0.6036, 0.0917, 0.3522], ["O", 0.924, 0.1107, 0.422], ["O", 0.3933, 0.8425, 0.1681], ["O", 0.7214, 0.9335, 0.3793], ["O", 0.1272, 0.4855, 0.6429], ["O", 0.435, 0.6259, 0.7656], ["O", 0.3429, 0.6168, 0.2583], ["Zr", 0.0569, 0.1052, 0.5658], ["Sc", 0.7078, 0.4875, 0.6809], ["O", 0.6312, 0.819, 0.1308], ["Sc", 0.3017, 0.7753, 0.8088], ["O", 0.3806, 0.403, 0.9249], ["Zr", 0.777, 0.2086, 0.6367], ["Zr", 0.5252, 0.6938, 0.2219], ["O", 0.3301, 0.3083, 0.6919], ["O", 0.2254, 0.9827, 0.2922], ["O", 0.2943, 0.7833, 0.4395], ["O", 0.7183, 0.813, 0.8898]]}, "run_times": ["r²SCAN and HSE06 on the channel's crystal in our DFT code (8 atoms): 8 s on 16 vCPUs (Intel Xeon).", "melt, quench and vibrations of the glass with PET-MAD, 6 runs (97 atoms): 780 to 2,124 s each on 4 vCPUs (AMD EPYC, Intel Xeon).", "r²SCAN relaxation of the glass in our DFT code, 6 runs (97 atoms): 97 to 454 s each on 16 vCPUs (Intel Xeon).", "levels of the glass in our DFT code, once with HSE06 and twice with dielectric-dependent PBE0, 6 runs (97 atoms): 196 to 343 s each on 16 vCPUs (AMD EPYC, Intel Xeon).", "melt and quench of the insulator on the channel with PET-MAD, 10 runs (274 atoms): 585 to 1,461 s each on 16 vCPUs (AMD EPYC, Intel Xeon).", "r²SCAN relaxation of the stack in our DFT code, 10 runs (370 atoms): 207 to 646 s each on 16 vCPUs (AMD EPYC, Intel Xeon)."]}